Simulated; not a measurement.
{"formula": "Cs2AgVS4", "space_group": "Fddd", "property": "relaxed structure and ground state", "method": {"name": "vdW-DF3-opt2", "program": "VASP 6.6.1", "in_general": "The crystal is relaxed with density functional theory in VASP, a plane-wave PAW code, using vdW-DF3-opt2, a nonlocal van der Waals functional, with spin. DFT starts from a learned potential's guess (PET-MAD or PET-OMat) where that lies near the starting structure, and from the starting structure too where the guess goes far. A few collinear magnetic orders are tried wherever a moment survives, and the relaxation keeps the starting symmetry unless such an order lowers it. All this is at 0 K, for perfectly ordered crystals, without zero-point energy, spin–orbit coupling or a Hubbard U. VASP gives the energies, forces and stresses, and our own optimiser moves the atoms and the cell, with the stress corrected for the finite cutoff."}, "values": {"volume_Å3_per_atom": 29.92, "density_g_per_cm3": 3.84, "formation_energy_eV_per_atom": -1.054, "band_gap_eV": 1.38, "least_direct_gap_eV": 1.56, "magnetic_order": "none"}, "structure": {"origin_choice": 2, "cell": {"a": 5.782, "b": 13.894, "c": 23.835}, "sites": [["Cs", "16g", 0.125, 0.125, 0.4447], ["Ag", "8a", 0.125, 0.125, 0.125], ["V", "8b", 0.125, 0.125, 0.625], ["S", "32h", 0.0804, 0.2815, 0.929]], "relaxed_in": "vdW-DF3-opt2", "starting_structure": "a measured one from the Crystallography Open Database", "before_relaxation": {"space_group": "Fddd", "origin_choice": 2, "cell": {"a": 5.846, "b": 13.943, "c": 24.241}, "sites": [["Cs", "16g", 0.125, 0.125, 0.446], ["Ag", "8a", 0.125, 0.125, 0.125], ["V", "8b", 0.125, 0.125, 0.625], ["S", "32h", 0.0788, 0.2821, 0.9278]]}}, "measured": ["Measured at an unlisted temperature: a = 5.846 Å, b = 13.943 Å and c = 24.241 Å (Tillinski et al., Zeitschrift für anorganische und allgemeine Chemie, 1998; COD 1509287). The relaxed volume is 3.1% smaller. In the measured cell, the relaxed fractional coordinates put every atom within 0.04 Å of its measured place."], "notes_on_the_results": {"notes": ["Relaxed Cs₂AgVS₄: space group Fddd, 16 atoms in the primitive cell, 29.92 Å³ per atom, 3.84 g/cm³", "Neighbours: Cs has 8 S at 3.44 to 3.85 Å. Ag has 4 S at 2.50 Å and 2 V at 2.89 Å [AgS₄ tetrahedron, angles 94 to 118°]. V has 4 S at 2.18 Å and 2 Ag at 2.89 Å [VS₄ tetrahedron, angles 107 to 114°]. S has 1 V at 2.18 Å, 1 Ag at 2.50 Å (V–S–Ag 76°) and 4 Cs at 3.44 to 3.85 Å.", "Formation energy: −1.054 eV per atom, from bcc Cs (space group Im-3m), fcc Ag (space group Fm-3m), bcc V (space group Im-3m) and orthorhombic S₈ (space group Fddd).", "Magnetism: no moments survive from a start with parallel spins.", "Band gap (vdW-DF3-opt2): 1.38 eV, indirect, from a point near k = (0.52, 0, 0.06) to Γ. The least direct gap is 1.56 eV, at a point near k = (0.5, 0, 0.05). Here k is in the reciprocal axes of the conventional cell."]}, "run_times": {"this_calculation": ["VASP, vdW-DF3-opt2 single point, 2 runs (16 atoms): 72 s (15 k-points, spin-polarised, light settings) and 2.2 min (48 k-points) on 32 vCPUs (AMD EPYC).", "The learned potential PET-OMat, finite-difference Hessian to precondition DFT's relaxation (16 atoms): 11 s on 4 vCPUs (AMD EPYC).", "VASP, vdW-DF3-opt2 relaxation (16 atoms, 15 k-points, 5 steps): 4.3 min on 32 vCPUs (Intel Xeon).", "VASP, vdW-DF3-opt2 single point with band energies (16 atoms, 20 k-points, bands at 135 k-points): 6.5 min on 32 vCPUs (Intel Xeon).", "Together these used 7.6 vCPU-hours."]}}